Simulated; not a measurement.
{"formula": "Na3LiZnFeO6", "space_group": "C2", "property": "refractive index and optical absorption", "method": {"name": "r²SCAN+U by independent particles, moved to HSE06's gap, without excitons, local fields, phonons or spin–orbit coupling", "program": "dft", "known_error": "We have no test on magnets, and in our tests on 54 other crystals with direct gaps over 1.2 eV, it missed the refractive index measured below the gap by 3% on average."}, "notes": ["HSE06 can hold up moments and open a false gap in a compound that is really a metal, as many with one d electron or a mixed valence are.", "The onsets share the error of HSE06's gap. In our tests on 44 magnetic insulators of 3d metals, HSE06 missed the measured gap, mostly an edge of absorption, by 0.7 eV on average, and was usually too wide.", "The remaining notes are on the crystal's structure and ground state.", "In our tests on oxides, the gap in r²SCAN with a U missed measured ones by 0.5 eV on average, and was about as often too wide as too narrow.", "r²SCAN+U can choose the wrong magnetic order, or give one to a crystal that really has none."], "caution": "Some of these results are doubtful; see the notes after them.", "structure": {"cell": {"a": 5.261, "b": 8.822, "c": 5.569, "beta": 109.76}, "sites": [["Na", "2a", 0, 0, 0], ["Na", "2a", 0, 0.3207, 0], ["Na", "2a", 0, 0.6634, 0], ["Li", "2b", 0, 0.1594, 0.5], ["Zn", "2b", 0, 0.8264, 0.5], ["Fe", "2b", 0, 0.488, 0.5], ["O", "4c", 0.2033, 0.6503, 0.7012], ["O", "4c", 0.2187, 0.3455, 0.7073], ["O", "4c", 0.2409, 0.4867, 0.3083]], "relaxed_in": "r²SCAN+U (U = 2.5 eV on Fe)", "starting_structure": "a calculated one from the Open Quantum Materials Database"}, "values": {"refractive_index_at_long_wavelengths": 2.79, "electronic_permittivity": 7.78, "refractive_index_at_589_nm": 2.42, "refractive_index_at_589_nm_by_polarisation": {"at 12° from b": 1.88, "at 30° from c": 2.46, "at 48° from a": 2.93}, "birefringence_at_long_wavelengths": 0.995, "birefringence_at_589_nm": 1.054, "abbe_number": null, "onset_of_direct_absorption_at_1_per_μm_eV": 1.24, "onset_above_band_gap_eV": 0.02, "onset_of_direct_absorption_at_10_per_μm_eV": 1.27, "direct_absorption_at_589_nm_per_μm": 17, "efficiency_of_an_ideal_solar_cell_0.5_μm_thick_by_direct_absorption_percent": 32.4}, "ground_state": {"method": "r²SCAN+U", "program": "dft", "energy_above_hull_meV_per_atom": 51, "magnetic_order": "antiferromagnetic"}, "notes_on_the_results": {"notes": ["Every transition is moved up by 0.80 eV, which makes the least direct gap 1.24 eV, as in HSE06. That is also its band gap, to within 0.02 eV.", "The transition across r²SCAN+U's least direct gap is weak: its Kane energy 2|p|²/m is 0.03 eV, as a mean over polarisations. No transition at that point up to 3.0 eV higher has a mean Kane energy of 1 eV. But absorption is strong just above that gap, so the transition across the least direct gap doesn't describe the edge.", "Up to 8 eV, the mean ε₂, smoothed by 0.1 eV, has peaks of 9.7 at 1.7 eV, 6.7 at 3.4 eV and 5.1 at 4.7 eV.", "Light of 589 nm lies above the direct gap, so the index there is the real part of a complex one, which we haven't tested and which can change fast with the wavelength. The mean index rises by 0.3263 from 656 to 486 nm, for an Abbe number of 4.4, which doesn't count, since the crystal absorbs at or near those wavelengths.", "Sunlight (AM1.5G) offers 39.1 mA/cm² above the band gap of 1.22 eV, of which a film 500 nm thick on a mirror, with no reflection at its front, absorbs 38.2. With only the radiative loss of a perfect absorber with that gap, a film's efficiency would be 32.4%. That is as uncertain as the absorption near the edge.", "The shift exceeds the gap that it corrects, so the strength of the absorption near the edge is uncertain. Where that absorption is strong, the index is uncertain too, even at long wavelengths. In a magnet one shift for all transitions is crude, and those within an ion's own shell, which colour many such crystals, are missing. Its magnetic order, with its orbitals, has less symmetry than the given structure, and so adds to any difference between polarisations. Domains, or warmth, would average that part out.", "The remaining notes are on the crystal's structure and ground state.", "In its magnetic order, a distortion strains the crystal by up to 0.5% and shifts atoms by up to 0.02 Å, which is averaged out in the structure that is given."]}, "run_times": {"this_property": ["HSE06 single point with band energies (24 atoms, 32 k-points, bands at 7 k-points, spin-polarised): 95 s on 16 vCPUs (Intel Xeon).", "r²SCAN+U single point with independent-particle optics (24 atoms, 180 k-points, 163 bands, k·p interpolation between the k-points, spin-polarised): 2.2 min on 16 vCPUs (Intel Xeon).", "r²SCAN+U single point with independent-particle optics (24 atoms, 180 k-points, 1 k-point for the optics, 38 empty bands, spin-polarised): 92 s on 16 vCPUs (Intel Xeon).", "Together these used 86 vCPU-minutes."]}}